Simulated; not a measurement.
{"formula": "SrCu3Hf4O12", "space_group": "Im-3", "property": "altermagnetism and spin splitting", "method": {"name": "r²SCAN+U (U = 3 eV on Cu)", "program": "dft", "known_error": "Its classing of a given order agreed with a second analysis for all 137 antiferromagnets in our tests, so it is as sure as the calculated order and structure."}, "notes": ["In the calculated order, spins are opposed in all of the Cu–Cu pairs at 3.88 Å and in none at 5.49 Å. The real crystal's pattern can be another.", "The values leave out spin–orbit coupling.", "The remaining notes are on the crystal's structure and ground state.", "In our tests on ten oxides and oxychlorides of divalent Cu, the gap in r²SCAN with a U missed measured ones by 0.4 eV on average, and was from 1.0 too narrow to 0.4 too wide.", "r²SCAN+U can choose the wrong magnetic order, or give one to a crystal that really has none."], "values": {"is_altermagnet": false, "largest_spin_moment_within_a_sphere_μB": 0.7}, "structure": {"cell": {"a": 7.763}, "sites": [["Sr", "2a", 0, 0, 0], ["Cu", "6b", 0, 0.5, 0.5], ["Hf", "8c", 0.25, 0.25, 0.25], ["O", "24g", 0, 0.171, 0.3088]], "relaxed_in": "r²SCAN+U (U = 3 eV on Cu)", "starting_structure": "a calculated one from the Alexandria database"}, "ground_state": {"method": "r²SCAN+U", "program": "dft", "energy_above_hull_meV_per_atom": 40, "magnetic_order": "antiferromagnetic"}, "notes_on_the_results": {"notes": ["It isn't an altermagnet, since a translation takes one spin's atoms to the other's, which makes the two spins' bands the same at every k-point. None of the orders that were searched is one."]}}